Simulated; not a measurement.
{"formula": "BaMg2AuGe", "space_group": "I4mm", "property": "optical response and colour of a metal", "method": {"name": "r²SCAN", "program": "dft", "known_error": "In our tests on 21 metals, its reflectance near 633 nm missed the measured one by 4 percentage points in the median, but by 19 to 28 in copper, TiN and AuAl₂, and in an earlier test by 38 in VN."}, "notes": ["The spectrum is that of independent particles, without local fields or spin–orbit coupling. The free electrons' damping isn't calculated, but taken as 0.1 eV. The transitions between bands are smeared by 0.1 eV, and their lifetimes, which would smooth peaks and dips, are left out.", "A reflectance is a flat surface's at normal incidence, and the colour is that of its mirror reflection in daylight. They and ε are means over polarisations. The film is free-standing and has that mean ε, and the sunlight is AM1.5G. The sphere is far smaller than the wavelength, and a value for a range is a mean over photon energy.", "r²SCAN puts the filled d bands of Au too high, so any transitions from them begin too low, in a true metal by some tenths of an eV.", "The lowest plasmon is taken as the first energy at which ε₁ rises through zero with an ε₂ under 2, or under 5 if that zero is sharp. The strongest peak of energy loss can lie far higher. Over 8 eV ε₁ often grazes zero, so the plasmon can be many eV wide, and another zero could have counted. Its energy hasn't been tested against measurement."], "values": {"unscreened_plasma_energy_of_free_electrons_eV": 4.12, "least_unscreened_plasma_energy_over_polarisations_eV": 3.83, "polarisation_of_plasmon_and_onset": "along c", "lowest_plasmon_eV": 9.58, "interband_onset_eV": null, "reflectance_percent": {"450 nm": 54, "550 nm": 57, "633 nm": 56, "650 nm": 54}, "permittivity_at_633_nm": {"ε1": 3.4, "ε2": 27}, "interband_ε2": {"0.5 eV": 13, "0.75 eV": 18, "1 eV": 11, "1.25 eV": 12, "1.5 eV": 14, "2 eV": 26, "3 eV": 11, "5 eV": 5.8}, "colour_CIELAB": {"L*": 80, "a*": -2, "b*": 2, "C*": 2}, "sunlight_absorbed_by_an_opaque_piece_percent": 47, "daylight_through_a_10_nm_film_percent": 22, "width_of_hyperbolic_range_eV": 0.0, "absorption_of_a_small_sphere_in_water_um2_per_um3": {"400 to 700 nm": 17, "700 to 1350 nm": 6.2}, "mean_interband_ε2_from_800_to_2500_nm": 14}, "structure": {"cell": {"a": 4.586, "c": 11.837}, "sites": [["Ba", "2a", 0, 0, 0], ["Mg", "4b", 0, 0.5, 0.242], ["Au", "2a", 0, 0, 0.3785], ["Ge", "2a", 0, 0, 0.6088]], "relaxed_in": "r²SCAN", "starting_structure": "a calculated one from the Open Quantum Materials Database"}, "ground_state": {"method": "r²SCAN", "program": "dft", "energy_above_hull_meV_per_atom": 14, "magnetic_order": "none"}, "notes_on_the_results": {"notes": ["The DFT code found the electrons' ground state again for the spectrum, with its own PAW datasets, at the structure that an earlier build had relaxed. The spectrum's ε₁ includes, at each photon energy, the part from the empty bands above those that are summed, and from the atoms' cores where their datasets allow that.", "The free electrons' plasma energy is 4.12 eV (3.8 across c and 4.7 along c). The plasmon is given for light polarised along c, where the crystal conducts best. That polarisation's ε₁ first rises through zero at 1.28 eV, but with an ε₂ of 14 that is too damped to count as a plasmon. The lowest zero that is sharp, or has little loss, is the plasmon at 9.58 eV.", "Up to 8 eV, the mean ε₂ of the transitions between bands has local peaks of 24 at 0.6 eV and 26 at 2.0 eV. For light polarised along c, the ε₂ of the transitions between bands is already over 1 at 0.3 eV, the lowest energy that is looked at, so no onset is given. A clear window, in which it stays under 1 just above the plasmon, is looked for only where the plasmon lies under 5 eV.", "At 633 nm, depending on the polarisation, it reflects 53% across c and 62% along c, a contrast of 10 points by the unrounded values.", "The absorption of a small sphere of it in water has no strong, clear peak between 0.5 and 5 eV, but rises to 79 μm² per μm³ by 5 eV. The sphere's plasmon needs ε₁ near −3.5 and a small ε₂.", "From 0.90 eV to 1.27 eV, ε₁ is negative for one polarisation and positive for another, and that is the widest of several such stretches. But to count as hyperbolic it has to be larger in size than ε₂ in both, and no such range is 0.05 eV wide. Within that stretch it comes nearest at 1.08 eV, where ε is 6.1 + 10i across c and −9.9 + 16i along c.", "ε₁ only grazes zero at the plasmon of 9.58 eV, so a small change in ε₁ would remove that crossing. At energies just above the plasmon it stays under 0.01, and it turns negative again at 9.69 eV. Its widest positive stretch after that is from 10.75 eV to the spectrum's end, at 19.93 eV."]}, "run_times": {"this_property": ["r²SCAN single point with independent-particle optics (5 atoms, 512 k-points, 42 empty bands, k·p interpolation between the k-points): 14 s on 16 vCPUs (Intel Xeon)."]}}